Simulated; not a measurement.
{"formula": "Y2CoIr3Si4", "space_group": "P-4m2", "property": "orbital make-up of the electronic states", "method": {"name": "r²SCAN, with Löwdin's projections of the states", "program": "our DFT code", "known_error": "In our tests on 61 crystals, our DFT code and VASP agreed within 0.05 eV on a centre and 1 point on a share nine times in ten, but another choice of orbitals often changes a share by 10 to 60% of itself, and typically moves a centre by 0.1 eV, or by 0.3 for an early metal's d and 0.7 for a metal's p."}, "notes": ["Our DFT code projects the states on free atoms' orbitals, made orthogonal by Löwdin's method, and our own script averages over energy, so counts and shares are approximate.", "A shell's centre is the mean energy of the middle 80% of its filled states, over all its element's atoms, and its marks are the means around their 10% and 90% points. Its count includes its share of the bonds, so a formally empty shell has one too.", "Energies are from the Fermi level, and states are counted down to −12 eV, or −17 for Y 4d and Si 3p. A shell may have gaps between its marks, so its centre is a mean and needn't be a level. Weight in a distant band can pull a mark far out, and the centre too.", "Densities of states are of both spins, and are converged to about 5%, except beside narrow peaks and in dips. Those at the Fermi level are averaged over about 0.1 eV, so beside a steep edge they take in its tail.", "The rest of the states lies in shells that aren't named, such as most elements' outer s, or in no orbital, as between the atoms. Most metals' empty p shells aren't projected on, so their neighbours' counts and shares take in part of that weight.", "The d shell of Y is wide enough to take in part of the neighbours' states, so its weight in the filled states and at the Fermi level can be too high.", "These states are calculated without spin–orbit coupling, which would split Ir 5d.", "The remaining notes are on the crystal's structure and ground state.", "r²SCAN puts the magnetic metals Cr, Fe and Co too low in energy beside many of their compounds, so one that has been made can seem unstable, most of all where that element is among its competing phases."], "values": {"filled_shells": {"Y 4d": {"electrons_per_atom": 2.1, "centre_eV": -2.96, "lower_mark_eV": -8.1, "upper_mark_eV": -0.3}, "Co 3d": {"electrons_per_atom": 8.0, "centre_eV": -1.73, "lower_mark_eV": -3.5, "upper_mark_eV": -0.8}, "Ir 5d": {"electrons_per_atom": 8.1, "centre_eV": -3.57, "lower_mark_eV": -6.0, "upper_mark_eV": -1.4}, "Si 3p": {"electrons_per_atom": 2.8, "centre_eV": -4.19, "lower_mark_eV": -7.1, "upper_mark_eV": -0.9}}, "states_at_the_fermi_level_per_eV_per_atom": 0.51, "mean_states_per_eV_per_atom_in_ranges_from_the_fermi_level": {"−1.5 to 0 eV": 0.67, "−0.3 to 0 eV": 0.6, "0 to 0.3 eV": 0.41, "0 to 1.5 eV": 0.43}, "shares_at_the_fermi_level_percent": {"Y 4d": 27, "Si 3p": 26, "Ir 5d": 25, "Co 3d": 12, "the rest": 10}, "states_at_the_fermi_level_per_eV_per_atom_of_its_element": {"Y 4d": 0.68, "Co 3d": 0.62, "Ir 5d": 0.42, "Si 3p": 0.34}}, "structure": {"cell": {"a": 4.051, "c": 9.853}, "sites": [["Y", "2g", 0, 0.5, 0.249], ["Co", "1a", 0, 0, 0], ["Ir", "1b", 0.5, 0.5, 0], ["Ir", "2g", 0, 0.5, 0.6316], ["Si", "1c", 0.5, 0.5, 0.5], ["Si", "1d", 0, 0, 0.5], ["Si", "2g", 0, 0.5, 0.8739]], "relaxed_in": "r²SCAN", "starting_structure": "a calculated one from the Alexandria database"}, "ground_state": {"method": "r²SCAN", "program": "our DFT code", "energy_above_hull_meV_per_atom": 59, "magnetic_order": "none"}, "notes_on_the_results": {"notes": ["Within 1.5 eV of the Fermi level the density of states, per eV and atom and averaged over about 0.1 eV, is highest (1.02) at −1.35 eV. Within 1.5 eV of the Fermi level it is lowest (0.31) at the upper end of that range."]}, "run_times": {"this_property": ["Our DFT code, r²SCAN single point with density of states (10 atoms, 324 k-points, 1,792-point k-mesh for the density of states): 26 s on 16 vCPUs (AMD EPYC)."]}}